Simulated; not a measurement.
{"formula": "YZnGe", "space_group": "P6_3/mmc", "property": "surface energy and work function", "of": {"face": "(0 0 0 1)", "terminations": ["Y, with Zn at 1.65 Å beneath it as cut", "Zn, with Ge at 0.51 Å beneath it as cut"]}, "method": {"name": "r²SCAN on a slab", "program": "dft", "known_error": "In our r²SCAN tests, work functions were 0.2 eV too low on average and up to 0.7 (37 faces of 16 crystals), and five elements' mean surface energies within 21% of measurement; compounds' are untested."}, "notes": ["The surface stress is rough: in our test on one face of a metal, it went from 0.8 to 1.9 N/m with the mesh and the thickness.", "The cut breaks 19.7 Y–Ge (3.24 Å) and 19.7 Y–Zn (2.93 Å) bonds per nm², for the two new faces together.", "The slab's two sides differ, so its energy and stress are their means, and any pair of numbers is in the order of the terminations.", "The slab is bare and stoichiometric. A learned potential (PET-OMat) chose its cut and starting positions, from which r²SCAN relaxed it, with its middle held. A reconstruction may have been missed, and no other thickness was tried."], "caution": "The crystal's structure or ground state is in some doubt; see the notes after the results.", "values": {"mean_surface_energy_J_per_m2": 1.52, "work_function_eV": [3.46, 4.71], "mean_tensile_surface_stress_averaged_over_directions_N_per_m": 0.4, "outer_atoms_move_out_from_slab_middle_A": [{"Y": -0.09}, {"Zn": -0.25}]}, "structure": {"cell": {"a": 4.189, "c": 15.889}, "sites": [["Y", "2a", 0, 0, 0], ["Y", "2b", 0, 0, 0.25], ["Zn", "4f", "1/3", "2/3", 0.1464], ["Ge", "4f", "1/3", "2/3", 0.6146]], "relaxed_in": "r²SCAN", "starting_structure": "a calculated one from the Materials Project", "slab": {"atoms": 12, "thickness_A": 15.9, "surface_cell": {"a": 4.19, "b": 4.19, "gamma": 120.0}}}, "ground_state": {"method": "r²SCAN", "program": "dft", "energy_above_hull_meV_per_atom": 0, "magnetic_order": "none"}, "notes_on_the_results": {"notes": ["Another cut of this face gives 1.63 J/m².", "The remaining notes are on the crystal's structure and ground state.", "Learned potentials relaxed some other structures of this formula and put them higher, and DFT didn't calculate them, so one may still be lower."]}, "run_times": {"this_property": ["The learned potential PET-OMat, first guess at the structure, which DFT may not use (12 atoms): 8 s on 4 vCPUs (AMD EPYC).", "The learned potential PET-OMat, screening and relaxations of candidate slabs, 3 runs (at most 112 atoms): from 41 s (1 face) to 3.8 min (14 faces) on 16 vCPUs, summing to 5.9 min.", "r²SCAN relaxation in a fixed cell (48 atoms, 18 k-points, cell with vacuum, 6 steps): 88 s on 16 vCPUs (AMD EPYC).", "r²SCAN single point, 3 runs: from 14 s (12 atoms, 845 k-points) to 6.6 min (48 atoms, 39 k-points, cell with vacuum) on 4 vCPUs (Intel Xeon), summing to 9.5 min.", "r²SCAN relaxation in a fixed cell, 4 runs (cell with vacuum): from 36 s (12 atoms, 81 k-points, 4 steps) to 2.0 min (36 atoms, 27 k-points, 8 steps) on 16 vCPUs (Intel Xeon), summing to 5.3 min.", "r²SCAN single point (12 atoms, 169 k-points, cell with vacuum): 43 s on 4 vCPUs (Intel Xeon).", "r²SCAN single point, 5 runs: from 23 s (24 atoms, 520 k-points) to 1.8 min (36 atoms, 52 k-points, cell with vacuum) on 16 vCPUs, summing to 5.0 min.", "Together these used 5.4 vCPU-hours.", "These runs were for 5 cuts of its faces together."]}}